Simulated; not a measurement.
{"formula": "Pb3ZrTi2O9", "space_group": "Cm", "property": "elastic stiffness", "method": {"name": "r²SCAN, from the stresses under strains of about 1% with the atoms relaxed, at 0 K", "program": "dft", "known_error": "In our tests of r²SCAN on semiconductors and insulators without moments, the bulk modulus was typically 6% from the measured one (167 crystals), and the shear modulus 4%, mostly too high (57)."}, "notes": ["The constants are the independent ones, in Voigt's notation, with x along a and y in the plane of a and b.", "The first three moduli are a polycrystal's, as Hill's means of Reuss's and Voigt's bounds, and they give the sound speeds and the Debye temperature. The hydrostatic bulk modulus is a single crystal's, in the limit of zero pressure. The minimum conductivity is Cahill's estimate of what vibrations alone would carry in the same solid fully disordered, at high temperature, and isn't the crystal's.", "An elastically stable crystal can still have unstable vibrations.", "The values leave out spin–orbit coupling.", "The remaining notes are on the crystal's structure and ground state.", "The gap in r²SCAN is typically 20 to 30% too narrow, by our tests."], "caution": "Some of these results are doubtful; see the notes after them.", "structure": {"cell": {"a": 10.276, "b": 5.604, "c": 7.035, "beta": 94.12}, "sites": [["Pb", "2a", 0, 0, 0], ["Pb", "2a", 0.3231, 0, 0.6337], ["Pb", "2a", 0.6577, 0, 0.3081], ["Zr", "2a", 0.6818, 0, 0.8039], ["Ti", "2a", 0.0066, 0, 0.4733], ["Ti", "2a", 0.3522, 0, 0.1323], ["O", "2a", 0.2168, 0, 0.275], ["O", "2a", 0.5385, 0, 0.9697], ["O", "2a", 0.8699, 0, 0.6121], ["O", "4b", 0.1232, 0.2377, 0.6052], ["O", "4b", 0.2997, 0.2449, 0.9496], ["O", "4b", 0.4615, 0.2527, 0.2828]], "relaxed_in": "r²SCAN", "starting_structure": "a calculated one from the Alexandria database"}, "values": {"bulk_modulus_GPa": 86.9, "shear_modulus_GPa": 39.9, "young_modulus_GPa": 104, "poisson_ratio": 0.3, "elastically_stable": true, "elastic_constants_GPa": {"C11": 119, "C12": 66.0, "C13": 64.7, "C22": 249, "C23": 77.9, "C33": 231, "C44": 69.3, "C55": 25.5, "C66": 44.9, "C15": 32.1, "C25": -11.8, "C35": 34.1, "C46": 5.3}, "density_g_per_cm3": 7.83, "hydrostatic_bulk_modulus_GPa": 60.9, "bulk_modulus_bounds_GPa": [60.9, 113], "shear_modulus_bounds_GPa": [25.8, 54.0], "universal_anisotropy_index": 6.3, "bulk_over_shear_modulus": 2.18, "young_moduli_along_x_y_z_GPa": [51.3, 132, 147], "longitudinal_sound_speed_km_per_s": 4.23, "transverse_sound_speed_km_per_s": 2.26, "mean_sound_speed_km_per_s": 2.52, "debye_temperature_K": 316, "minimum_lattice_thermal_conductivity_W_per_m_K": 0.86}, "ground_state": {"method": "r²SCAN", "program": "dft", "energy_above_hull_meV_per_atom": 20, "magnetic_order": "none"}, "notes_on_the_results": {"notes": ["The crystal is so anisotropic that its polycrystal's moduli are only a rough guide."]}, "run_times": {"this_property": ["r²SCAN relaxation in a fixed cell for the elastic constants, 9 runs (15 atoms, 90 k-points): from 18 s (5 steps) to 42 s (7 steps) on 16 vCPUs (AMD EPYC), summing to 4.9 min."]}}